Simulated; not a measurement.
{"material": "amorphous Al₀.₆Mg₀.₄O₀.₉₅N₀.₂₄ on GaN", "family": "amorphous insulators on GaN and silicon carbide", "design": {"channel": "GaN", "host": "Al", "guest": "Mg", "share": 0.4, "nitrogen": 0.2}, "what": "one periodic stack of amorphous Al₀.₆Mg₀.₄O₀.₉₅N₀.₂₄ and GaN(0001), with two interfaces", "formula": "Al39Ga120Mg26H18N137O68", "method": "Quenched from the melt with the learned potential PET-MAD, and partly relaxed in r²SCAN with the channel's inner planes held. The barriers use this stack's line-up, HSE06 edges for the channel, and dielectric-dependent PBE0 edges for the vibrating glass. The channel is two mirrored halves, whose backs are capped with hydrogen and face each other across a gap.", "check_against_measurements": {"summary": "Barriers for holes were compared with 18 photoemission values from three groups, mostly of simple oxides on GaN. A change of insulator within one group's values was 0.63 eV off, against 1.03 eV for predicting no change, but among the metal oxides alone it was hardly better than predicting no change. Barriers for electrons failed the same check (1.6 eV off, no better than no change), and oxynitrides, the interface's own dipole and the other properties are unchecked.", "properties": {"barrier for holes": {"bar": "missed, with an error in a change of 0.63 eV, where 0.5 was allowed and predicting no change gives 1.03", "least_change_taken_as_resolved": "0.65 eV"}}, "failed": {"barrier for electrons": "an error in a change of 1.63 eV, against a bar of 0.50 and 1.60 for predicting no change"}}, "known_limit": "Against 12 measured cases on GaN and SiC, ten of this method's conduction edges were within about 0.8 eV, as often high as low. MgO's was about 3 eV too low, and that of an oxide of Al and Ti 1.5 eV too high. So a change in the barrier for electrons between insulators was no better than predicting none.", "caveats": ["By our own rule, a cell is partly crystallised if its cations' strongest Bragg peak is over half a perfect crystal's. Glassy ones have 0.15 to 0.4 of it, and some lie between.", "The hybrid's gaps of these glasses can miss those of real films by about 2 eV either way. Silica's is 9.9 eV against a measured 8.9 (Afanas'ev and Stesmans, 2000), and MgO's barriers on GaN are 2.3 eV for holes and 0.1 for electrons, against a measured 1.2 and 2.8 (Supardan and colleagues, 2019)."], "against_photoemission": "This very pair wasn't compared. In the check's Al₂O₃ on GaN, the insulator's conduction edge over the channel's valence edge is 0.13 eV above the median of 3 series of measurements (whose values span 0.8 eV), and the barrier for holes is within 0.1 eV of the median of 2 series of measurements (whose values span 0.8 eV). In the check's Al₀.₆₄Ti₀.₃₆O₁.₆₈ on GaN, the insulator's conduction edge over the channel's valence edge is 1.55 eV above one group's measured value, and the barrier for holes is 0.66 eV above one group's measured value. Nitrogen moves the valence edge, and this design may miss by another amount.", "quench_ps": 13.8, "partly_crystallised": false, "strongest_bragg_peak_of_the_cations": 0.32, "barriers_ev": {"electrons": 2.696, "holes": -0.568}, "r2scan_gap_at_one_k_point_ev": 0.172, "largest_force_left_ev_angstrom": 0.076, "structure_from_learned_potential": {"lattice_angstrom": [[9.567, 5.524, 0.0], [-9.567, 5.524, 0.0], [0.0, 0.0, 48.595]], "sites_fractional": [["Ga", 0.002, 0.5044, 0.5768], ["Ga", 0.1692, 0.838, 0.5771], ["Ga", 0.0065, 0.006, 0.5766], ["Ga", 0.1695, 0.3369, 0.5777], ["Ga", 0.3353, 0.6746, 0.5772], ["Ga", 0.3352, 0.172, 0.5774], ["Ga", 0.5041, 0.5066, 0.5772], ["Ga", 0.6751, 0.8407, 0.5735], ["Ga", 0.5064, 0.0074, 0.5764], ["Ga", 0.672, 0.3406, 0.5762], ["Ga", 0.8407, 0.6718, 0.5773], ["Ga", 0.8384, 0.1744, 0.5774], ["N", 0.1676, 0.6702, 0.5643], ["N", 0.3383, 0.0056, 0.5651], ["N", 0.1712, 0.1732, 0.5636], ["N", 0.3351, 0.5058, 0.5654], ["N", 0.5056, 0.8396, 0.5636], ["N", 0.5035, 0.3374, 0.5644], ["N", 0.6727, 0.6721, 0.5637], ["N", 0.8402, 0.0088, 0.5634], ["N", 0.6715, 0.1737, 0.5639], ["N", 0.8369, 0.504, 0.5635], ["N", 0.0043, 0.8392, 0.5632], ["N", 0.0051, 0.3394, 0.5642], ["Ga", 0.1665, 0.667, 0.5238], ["Ga", 0.3337, 0.0008, 0.5241], ["Ga", 0.1671, 0.1675, 0.5236], ["Ga", 0.3333, 0.5005, 0.5243], ["Ga", 0.5002, 0.8339, 0.5233], ["Ga", 0.5003, 0.3336, 0.5239], ["Ga", 0.6676, 0.6667, 0.5235], ["Ga", 0.835, 0.0018, 0.5233], ["Ga", 0.6676, 0.1676, 0.5236], ["Ga", 0.8339, 0.5006, 0.5235], ["Ga", 0.0003, 0.8339, 0.5236], ["Ga", 0.0009, 0.3341, 0.5239], ["N", 0.0, 0.5, 0.5108], ["N", 0.1667, 0.8333, 0.5108], ["N", 0.0, 0.0, 0.5108], ["N", 0.1667, 0.3333, 0.5108], ["N", 0.3333, 0.6667, 0.5108], ["N", 0.3333, 0.1667, 0.5108], ["N", 0.5, 0.5, 0.5108], ["N", 0.6667, 0.8333, 0.5108], ["N", 0.5, 0.0, 0.5108], ["N", 0.6667, 0.3333, 0.5108], ["N", 0.8333, 0.6667, 0.5108], ["N", 0.8333, 0.1667, 0.5108], ["Ga", 0.0, 0.5, 0.4705], ["Ga", 0.1667, 0.8333, 0.4705], ["Ga", 0.0, 0.0, 0.4705], ["Ga", 0.1667, 0.3333, 0.4705], ["Ga", 0.3333, 0.6667, 0.4705], ["Ga", 0.3333, 0.1667, 0.4705], ["Ga", 0.5, 0.5, 0.4705], ["Ga", 0.6667, 0.8333, 0.4705], ["Ga", 0.5, 0.0, 0.4705], ["Ga", 0.6667, 0.3333, 0.4705], ["Ga", 0.8333, 0.6667, 0.4705], ["Ga", 0.8333, 0.1667, 0.4705], ["N", 0.1667, 0.6667, 0.4573], ["N", 0.3333, 1.0, 0.4573], ["N", 0.1667, 0.1667, 0.4573], ["N", 0.3333, 0.5, 0.4573], ["N", 0.5, 0.8333, 0.4573], ["N", 0.5, 0.3333, 0.4573], ["N", 0.6667, 0.6667, 0.4573], ["N", 0.8333, 1.0, 0.4573], ["N", 0.6667, 0.1667, 0.4573], ["N", 0.8333, 0.5, 0.4573], ["N", 0.0, 0.8333, 0.4573], ["N", 1.0, 0.3333, 0.4573], ["Ga", 0.1667, 0.6667, 0.417], ["Ga", 0.3333, 1.0, 0.417], ["Ga", 0.1667, 0.1667, 0.417], ["Ga", 0.3333, 0.5, 0.417], ["Ga", 0.5, 0.8333, 0.417], ["Ga", 0.5, 0.3333, 0.417], ["Ga", 0.6667, 0.6667, 0.417], ["Ga", 0.8333, 1.0, 0.417], ["Ga", 0.6667, 0.1667, 0.417], ["Ga", 0.8333, 0.5, 0.417], ["Ga", 0.0, 0.8333, 0.417], ["Ga", 1.0, 0.3333, 0.417], ["N", 0.0, 0.5, 0.4039], ["N", 0.1667, 0.8333, 0.4039], ["N", 0.0, 0.0, 0.4039], ["N", 0.1667, 0.3333, 0.4039], ["N", 0.3333, 0.6667, 0.4039], ["N", 0.3333, 0.1667, 0.4039], ["N", 0.5, 0.5, 0.4039], ["N", 0.6667, 0.8333, 0.4039], ["N", 0.5, 0.0, 0.4039], ["N", 0.6667, 0.3333, 0.4039], ["N", 0.8333, 0.6667, 0.4039], ["N", 0.8333, 0.1667, 0.4039], ["Ga", 0.0, 0.5, 0.3636], ["Ga", 0.1667, 0.8333, 0.3636], ["Ga", 0.0, 0.0, 0.3636], ["Ga", 0.1667, 0.3333, 0.3636], ["Ga", 0.3333, 0.6667, 0.3636], ["Ga", 0.3333, 0.1667, 0.3636], ["Ga", 0.5, 0.5, 0.3636], ["Ga", 0.6667, 0.8333, 0.3636], ["Ga", 0.5, 0.0, 0.3636], ["Ga", 0.6667, 0.3333, 0.3636], ["Ga", 0.8333, 0.6667, 0.3636], ["Ga", 0.8333, 0.1667, 0.3636], ["N", 0.1667, 0.6667, 0.3504], ["N", 0.3333, 1.0, 0.3504], ["N", 0.1667, 0.1667, 0.3504], ["N", 0.3333, 0.5, 0.3504], ["N", 0.5, 0.8333, 0.3504], ["N", 0.5, 0.3333, 0.3504], ["N", 0.6667, 0.6667, 0.3504], ["N", 0.8333, 1.0, 0.3504], ["N", 0.6667, 0.1667, 0.3504], ["N", 0.8333, 0.5, 0.3504], ["N", 0.0, 0.8333, 0.3504], ["N", 1.0, 0.3333, 0.3504], ["H", 0.3333, 1.0, 0.3294], ["H", 0.1667, 0.1667, 0.3294], ["H", 0.3333, 0.5, 0.3294], ["H", 0.5, 0.8333, 0.3294], ["H", 0.6667, 0.6667, 0.3294], ["H", 0.6667, 0.1667, 0.3294], ["H", 0.8333, 0.5, 0.3294], ["H", 0.0, 0.8333, 0.3294], ["H", 1.0, 0.3333, 0.3294], ["Ga", 0.0018, 0.5012, 0.9991], ["Ga", 0.1596, 0.8503, 0.9969], ["Ga", 0.0012, 0.9859, 0.9963], ["Ga", 0.1702, 0.3346, 0.0001], ["Ga", 0.3385, 0.6713, 0.0054], ["Ga", 0.3351, 0.1666, 0.007], ["Ga", 0.5039, 0.5037, 0.998], ["Ga", 0.6979, 0.8382, 0.9983], ["Ga", 0.5035, 0.0006, 0.9988], ["Ga", 0.6661, 0.3282, 0.0008], ["Ga", 0.8368, 0.6615, 0.003], ["Ga", 0.834, 0.1667, 0.0005], ["N", 0.1695, 0.6764, 0.0094], ["N", 0.3356, 0.9982, 0.0132], ["N", 0.1655, 0.1656, 0.0121], ["N", 0.3346, 0.5017, 0.0132], ["N", 0.5136, 0.8348, 0.0104], ["N", 0.5018, 0.3349, 0.0139], ["N", 0.6691, 0.6638, 0.0133], ["N", 0.845, 0.0098, 0.0137], ["N", 0.6677, 0.1636, 0.0141], ["N", 0.8351, 0.4932, 0.0142], ["N", 0.9958, 0.828, 0.016], ["N", 0.0041, 0.3362, 0.0123], ["Ga", 0.1649, 0.6682, 0.053], ["Ga", 0.3333, 0.9976, 0.0539], ["Ga", 0.1636, 0.1653, 0.0535], ["Ga", 0.3339, 0.4988, 0.0539], ["Ga", 0.5045, 0.8357, 0.053], ["Ga", 0.502, 0.3352, 0.0542], ["Ga", 0.6669, 0.6667, 0.0534], ["Ga", 0.8352, 0.0013, 0.0533], ["Ga", 0.6672, 0.1665, 0.0537], ["Ga", 0.8335, 0.4992, 0.054], ["Ga", 0.9996, 0.8336, 0.0545], ["Ga", 0.9998, 0.3333, 0.0531], ["N", 0.0, 0.5, 0.0666], ["N", 0.1667, 0.8333, 0.0666], ["N", 0.0, 0.0, 0.0666], ["N", 0.1667, 0.3333, 0.0666], ["N", 0.3333, 0.6667, 0.0666], ["N", 0.3333, 0.1667, 0.0666], ["N", 0.5, 0.5, 0.0666], ["N", 0.6667, 0.8333, 0.0666], ["N", 0.5, 0.0, 0.0666], ["N", 0.6667, 0.3333, 0.0666], ["N", 0.8333, 0.6667, 0.0666], ["N", 0.8333, 0.1667, 0.0666], ["Ga", 0.0, 0.5, 0.1069], ["Ga", 0.1667, 0.8333, 0.1069], ["Ga", 0.0, 0.0, 0.1069], ["Ga", 0.1667, 0.3333, 0.1069], ["Ga", 0.3333, 0.6667, 0.1069], ["Ga", 0.3333, 0.1667, 0.1069], ["Ga", 0.5, 0.5, 0.1069], ["Ga", 0.6667, 0.8333, 0.1069], ["Ga", 0.5, 0.0, 0.1069], ["Ga", 0.6667, 0.3333, 0.1069], ["Ga", 0.8333, 0.6667, 0.1069], ["Ga", 0.8333, 0.1667, 0.1069], ["N", 0.1667, 0.6667, 0.1201], ["N", 0.3333, 1.0, 0.1201], ["N", 0.1667, 0.1667, 0.1201], ["N", 0.3333, 0.5, 0.1201], ["N", 0.5, 0.8333, 0.1201], ["N", 0.5, 0.3333, 0.1201], ["N", 0.6667, 0.6667, 0.1201], ["N", 0.8333, 1.0, 0.1201], ["N", 0.6667, 0.1667, 0.1201], ["N", 0.8333, 0.5, 0.1201], ["N", 0.0, 0.8333, 0.1201], ["N", 1.0, 0.3333, 0.1201], ["Ga", 0.1667, 0.6667, 0.1603], ["Ga", 0.3333, 1.0, 0.1603], ["Ga", 0.1667, 0.1667, 0.1603], ["Ga", 0.3333, 0.5, 0.1603], ["Ga", 0.5, 0.8333, 0.1603], ["Ga", 0.5, 0.3333, 0.1603], ["Ga", 0.6667, 0.6667, 0.1603], ["Ga", 0.8333, 1.0, 0.1603], ["Ga", 0.6667, 0.1667, 0.1603], ["Ga", 0.8333, 0.5, 0.1603], ["Ga", 0.0, 0.8333, 0.1603], ["Ga", 1.0, 0.3333, 0.1603], ["N", 0.0, 0.5, 0.1735], ["N", 0.1667, 0.8333, 0.1735], ["N", 0.0, 0.0, 0.1735], ["N", 0.1667, 0.3333, 0.1735], ["N", 0.3333, 0.6667, 0.1735], ["N", 0.3333, 0.1667, 0.1735], ["N", 0.5, 0.5, 0.1735], ["N", 0.6667, 0.8333, 0.1735], ["N", 0.5, 0.0, 0.1735], ["N", 0.6667, 0.3333, 0.1735], ["N", 0.8333, 0.6667, 0.1735], ["N", 0.8333, 0.1667, 0.1735], ["Ga", 0.0, 0.5, 0.2138], ["Ga", 0.1667, 0.8333, 0.2138], ["Ga", 0.0, 0.0, 0.2138], ["Ga", 0.1667, 0.3333, 0.2138], ["Ga", 0.3333, 0.6667, 0.2138], ["Ga", 0.3333, 0.1667, 0.2138], ["Ga", 0.5, 0.5, 0.2138], ["Ga", 0.6667, 0.8333, 0.2138], ["Ga", 0.5, 0.0, 0.2138], ["Ga", 0.6667, 0.3333, 0.2138], ["Ga", 0.8333, 0.6667, 0.2138], ["Ga", 0.8333, 0.1667, 0.2138], ["N", 0.1667, 0.6667, 0.227], ["N", 0.3333, 1.0, 0.227], ["N", 0.1667, 0.1667, 0.227], ["N", 0.3333, 0.5, 0.227], ["N", 0.5, 0.8333, 0.227], ["N", 0.5, 0.3333, 0.227], ["N", 0.6667, 0.6667, 0.227], ["N", 0.8333, 1.0, 0.227], ["N", 0.6667, 0.1667, 0.227], ["N", 0.8333, 0.5, 0.227], ["N", 0.0, 0.8333, 0.227], ["N", 1.0, 0.3333, 0.227], ["H", 0.3333, 1.0, 0.2479], ["H", 0.1667, 0.1667, 0.2479], ["H", 0.3333, 0.5, 0.2479], ["H", 0.5, 0.8333, 0.2479], ["H", 0.6667, 0.6667, 0.2479], ["H", 0.6667, 0.1667, 0.2479], ["H", 0.8333, 0.5, 0.2479], ["H", 0.0, 0.8333, 0.2479], ["H", 1.0, 0.3333, 0.2479], ["Al", 0.6205, 0.4105, 0.8502], ["Al", 0.5377, 0.4778, 0.7899], ["Al", 0.011, 0.5116, 0.6855], ["O", 0.5108, 0.0245, 0.962], ["Al", 0.8483, 0.5155, 0.6321], ["N", 0.4963, 0.4967, 0.9605], ["O", 0.1404, 0.312, 0.617], ["O", 0.9819, 0.4703, 0.9592], ["Mg", 0.2552, 0.0701, 0.9381], ["O", 0.68, 0.9836, 0.7031], ["Mg", 0.149, 0.3652, 0.8871], ["O", 0.1724, 0.0865, 0.9056], ["Al", 0.5714, 0.2105, 0.7535], ["O", 0.6816, 0.8862, 0.756], ["O", 0.0163, 0.8521, 0.6635], ["O", 0.1944, 0.647, 0.6716], ["Mg", 0.1421, 0.6718, 0.7814], ["Al", 0.0151, 0.954, 0.8939], ["O", 0.5279, 0.8169, 0.8097], ["Al", 0.2761, 0.2499, 0.83], ["O", 0.8363, 0.8739, 0.9699], ["O", 0.7304, 0.4956, 0.9224], ["N", 0.8073, 0.573, 0.8497], ["O", 0.3252, 0.9347, 0.6712], ["O", 0.8836, 0.8458, 0.7078], ["Mg", 0.4636, 0.5724, 0.8819], ["N", 0.8407, 0.1768, 0.617], ["O", 0.801, 0.8438, 0.841], ["Mg", 0.2495, 0.79, 0.6414], ["Al", 0.5798, 0.122, 0.8789], ["O", 0.4119, 0.6857, 0.8575], ["Mg", 0.3408, 0.9129, 0.7541], ["O", 0.6838, 0.3414, 0.6168], ["Al", 0.5221, 0.8488, 0.6252], ["Al", 0.678, 0.3483, 0.6814], ["O", 0.9905, 0.2916, 0.9132], ["O", 0.8177, 0.0582, 0.8015], ["Mg", 0.3789, 0.5844, 0.7401], ["Mg", 0.8466, 0.5998, 0.8018], ["O", 0.9834, 0.1518, 0.7135], ["Mg", 0.3104, 0.0948, 0.6886], ["Mg", 0.2319, 0.092, 0.7469], ["O", 0.3293, 0.7183, 0.7659], ["Al", 0.5708, 0.9016, 0.7311], ["O", 0.302, 0.8332, 0.8465], ["O", 0.6354, 0.3285, 0.7183], ["O", 0.5434, 0.0301, 0.748], ["Mg", 0.7387, 0.618, 0.8932], ["O", 0.8517, 0.015, 0.6628], ["N", 0.0069, 0.0078, 0.6162], ["O", 0.4009, 0.0844, 0.8757], ["Mg", 0.5238, 0.9803, 0.6809], ["N", 0.8551, 0.6718, 0.6161], ["O", 0.1559, 0.8433, 0.6146], ["Mg", 0.8277, 0.4443, 0.7392], ["O", 0.165, 0.342, 0.9608], ["Al", 0.66, 0.1658, 0.9484], ["O", 0.0432, 0.6835, 0.705], ["O", 0.6956, 0.6339, 0.7945], ["Mg", 0.0064, 0.0207, 0.6845], ["Al", 0.8948, 0.354, 0.7838], ["Al", 0.6819, 0.18, 0.6312], ["O", 0.3172, 0.4589, 0.9097], ["Mg", 0.7229, 0.849, 0.6863], ["N", 0.9082, 0.3439, 0.8198], ["O", 0.5258, 0.515, 0.6141], ["Al", 0.0002, 0.3236, 0.9476], ["N", 0.8481, 0.5182, 0.6706], ["Al", 0.9384, 0.8187, 0.9502], ["Al", 0.8502, 0.0183, 0.6276], ["O", 0.5652, 0.3859, 0.7621], ["O", 0.2543, 0.9598, 0.7207], ["Mg", 0.3548, 0.2521, 0.89], ["Al", 0.4867, 0.8611, 0.8435], ["Al", 0.2405, 0.6459, 0.8504], ["O", 0.9256, 0.8025, 0.9149], ["Mg", 0.7248, 0.8257, 0.803], ["Mg", 0.8827, 0.9537, 0.7416], ["O", 0.6846, 0.8575, 0.6144], ["O", 0.6485, 0.7294, 0.8884], ["Al", 0.5407, 0.54, 0.6817], ["Al", 0.0066, 0.8425, 0.628], ["Mg", 0.8251, 0.1239, 0.903], ["Al", 0.0904, 0.4019, 0.8274], ["O", 0.8306, 0.1833, 0.961], ["O", 0.3758, 0.5206, 0.6717], ["Al", 0.9089, 0.7678, 0.8442], ["Mg", 0.6341, 0.0044, 0.7832], ["O", 0.3268, 0.1976, 0.6152], ["Al", 0.2349, 0.8115, 0.7007], ["Al", 0.916, 0.7201, 0.6879], ["Mg", 0.6828, 0.6781, 0.6286], ["Al", 0.0368, 0.3156, 0.7307], ["O", 0.5041, 0.8126, 0.6598], ["O", 0.8877, 0.0051, 0.8879], ["O", 0.0656, 0.8825, 0.865], ["N", 0.2524, 0.0669, 0.8223], ["O", 0.9407, 0.3935, 0.7157], ["Al", 0.5715, 0.4001, 0.9428], ["Mg", 0.7362, 0.1557, 0.8303], ["Al", 0.0022, 0.3399, 0.6307], ["O", 0.8844, 0.6525, 0.966], ["Mg", 0.8383, 0.1683, 0.6865], ["O", 0.2185, 0.5853, 0.8131], ["Al", 0.9976, 0.1533, 0.7897], ["O", 0.5444, 0.017, 0.6153], ["Mg", 0.5016, 0.3475, 0.6307], ["N", 0.4821, 0.3409, 0.8193], ["O", 0.4183, 0.5363, 0.7809], ["Al", 0.3644, 0.67, 0.6806], ["N", 0.6397, 0.9976, 0.8626], ["N", 0.673, 0.3308, 0.9621], ["N", 0.6633, 0.1864, 0.6677], ["O", 0.9427, 0.5325, 0.7743], ["O", 0.1819, 0.8588, 0.7762], ["N", 0.0509, 0.0383, 0.7717], ["O", 0.9811, 0.4814, 0.616], ["O", 0.6631, 0.1486, 0.9123], ["N", 0.5301, 0.5542, 0.7182], ["Al", 0.7313, 0.885, 0.87], ["Al", 0.8342, 0.4913, 0.9495], ["Al", 0.1128, 0.9422, 0.7957], ["O", 0.3544, 0.7316, 0.6134], ["O", 0.397, 0.2697, 0.9322], ["O", 0.5416, 0.3825, 0.6696], ["O", 0.6793, 0.2813, 0.8593], ["Mg", 0.8927, 0.4429, 0.8551], ["N", 0.1172, 0.9413, 0.9666], ["Al", 0.4349, 0.1538, 0.8062], ["O", 0.5536, 0.0897, 0.8102], ["O", 0.1356, 0.2739, 0.8137], ["Al", 0.2528, 0.9667, 0.8538], ["O", 0.998, 0.3579, 0.6658], ["O", 0.2094, 0.4323, 0.7232], ["Al", 0.1694, 0.1711, 0.6307], ["O", 0.9849, 0.7884, 0.812], ["O", 0.7414, 0.2773, 0.765], ["Al", 0.3336, 0.4019, 0.9414], ["O", 0.9964, 0.288, 0.7667], ["O", 0.3423, 0.2433, 0.7176], ["O", 0.401, 0.1281, 0.7694], ["Mg", 0.2572, 0.3411, 0.6944], ["Al", 0.3856, 0.6629, 0.7945], ["O", 0.5385, 0.4361, 0.8789], ["N", 0.0995, 0.4818, 0.8618], ["O", 0.2509, 0.2965, 0.8625], ["N", 0.3952, 0.7854, 0.7116], ["O", 0.6907, 0.682, 0.6674], ["Al", 0.5084, 0.3906, 0.7285], ["O", 0.1898, 0.1669, 0.6671]]}, "structure_after_r2scan": {"lattice_angstrom": [[9.567, 5.524, 0.0], [-9.567, 5.524, 0.0], [0.0, 0.0, 48.595]], "sites_fractional": [["Ga", 0.9979, 0.5006, 0.5774], ["Ga", 0.1657, 0.8342, 0.5777], ["Ga", 0.0024, 0.002, 0.5772], ["Ga", 0.1655, 0.333, 0.5784], ["Ga", 0.3311, 0.6707, 0.5769], ["Ga", 0.3307, 0.1683, 0.5777], ["Ga", 0.5007, 0.5023, 0.5772], ["Ga", 0.6709, 0.8369, 0.574], ["Ga", 0.503, 0.0036, 0.5765], ["Ga", 0.6684, 0.3368, 0.5767], ["Ga", 0.837, 0.668, 0.5779], ["Ga", 0.8346, 0.1705, 0.5779], ["N", 0.1631, 0.6667, 0.5642], ["N", 0.3347, 0.0022, 0.5652], ["N", 0.1671, 0.1698, 0.5638], ["N", 0.3313, 0.5018, 0.5653], ["N", 0.5024, 0.8364, 0.5634], ["N", 0.4999, 0.3331, 0.5644], ["N", 0.6694, 0.6692, 0.5637], ["N", 0.8365, 0.0051, 0.5636], ["N", 0.6684, 0.1705, 0.5639], ["N", 0.8333, 0.5005, 0.5637], ["N", 0.0012, 0.8359, 0.5634], ["N", 0.0018, 0.3362, 0.5644], ["Ga", 0.1656, 0.6666, 0.5241], ["Ga", 0.3332, 0.0003, 0.5244], ["Ga", 0.1666, 0.1672, 0.5239], ["Ga", 0.3326, 0.4998, 0.5245], ["Ga", 0.5001, 0.8337, 0.5234], ["Ga", 0.5, 0.3329, 0.5241], ["Ga", 0.6675, 0.6666, 0.5238], ["Ga", 0.8347, 0.0014, 0.5237], ["Ga", 0.6673, 0.1674, 0.5239], ["Ga", 0.8335, 0.5003, 0.5238], ["Ga", 0.9999, 0.8336, 0.524], ["Ga", 0.0005, 0.3338, 0.5242], ["N", 0.0, 0.5, 0.5108], ["N", 0.1667, 0.8333, 0.5108], ["N", 0.0, 0.0, 0.5108], ["N", 0.1667, 0.3333, 0.5108], ["N", 0.3333, 0.6667, 0.5108], ["N", 0.3333, 0.1667, 0.5108], ["N", 0.5, 0.5, 0.5108], ["N", 0.6667, 0.8333, 0.5108], ["N", 0.5, 0.0, 0.5108], ["N", 0.6667, 0.3333, 0.5108], ["N", 0.8333, 0.6667, 0.5108], ["N", 0.8333, 0.1667, 0.5108], ["Ga", 0.0, 0.5, 0.4705], ["Ga", 0.1667, 0.8333, 0.4705], ["Ga", 0.0, 0.0, 0.4705], ["Ga", 0.1667, 0.3333, 0.4705], ["Ga", 0.3333, 0.6667, 0.4705], ["Ga", 0.3333, 0.1667, 0.4705], ["Ga", 0.5, 0.5, 0.4705], ["Ga", 0.6667, 0.8333, 0.4705], ["Ga", 0.5, 0.0, 0.4705], ["Ga", 0.6667, 0.3333, 0.4705], ["Ga", 0.8333, 0.6667, 0.4705], ["Ga", 0.8333, 0.1667, 0.4705], ["N", 0.1667, 0.6667, 0.4573], ["N", 0.3333, 1.0, 0.4573], ["N", 0.1667, 0.1667, 0.4573], ["N", 0.3333, 0.5, 0.4573], ["N", 0.5, 0.8333, 0.4573], ["N", 0.5, 0.3333, 0.4573], ["N", 0.6667, 0.6667, 0.4573], ["N", 0.8333, 1.0, 0.4573], ["N", 0.6667, 0.1667, 0.4573], ["N", 0.8333, 0.5, 0.4573], ["N", 0.0, 0.8333, 0.4573], ["N", 1.0, 0.3333, 0.4573], ["Ga", 0.1667, 0.6667, 0.417], ["Ga", 0.3333, 1.0, 0.417], ["Ga", 0.1667, 0.1667, 0.417], ["Ga", 0.3333, 0.5, 0.417], ["Ga", 0.5, 0.8333, 0.417], ["Ga", 0.5, 0.3333, 0.417], ["Ga", 0.6667, 0.6667, 0.417], ["Ga", 0.8333, 1.0, 0.417], ["Ga", 0.6667, 0.1667, 0.417], ["Ga", 0.8333, 0.5, 0.417], ["Ga", 0.0, 0.8333, 0.417], ["Ga", 1.0, 0.3333, 0.417], ["N", 0.0, 0.5, 0.4039], ["N", 0.1667, 0.8333, 0.4039], ["N", 0.0, 0.0, 0.4039], ["N", 0.1667, 0.3333, 0.4039], ["N", 0.3333, 0.6667, 0.4039], ["N", 0.3333, 0.1667, 0.4039], ["N", 0.5, 0.5, 0.4039], ["N", 0.6667, 0.8333, 0.4039], ["N", 0.5, 0.0, 0.4039], ["N", 0.6667, 0.3333, 0.4039], ["N", 0.8333, 0.6667, 0.4039], ["N", 0.8333, 0.1667, 0.4039], ["Ga", 0.0, 0.5, 0.3636], ["Ga", 0.1667, 0.8333, 0.3636], ["Ga", 0.0, 0.0, 0.3636], ["Ga", 0.1667, 0.3333, 0.3636], ["Ga", 0.3333, 0.6667, 0.3636], ["Ga", 0.3333, 0.1667, 0.3636], ["Ga", 0.5, 0.5, 0.3636], ["Ga", 0.6667, 0.8333, 0.3636], ["Ga", 0.5, 0.0, 0.3636], ["Ga", 0.6667, 0.3333, 0.3636], ["Ga", 0.8333, 0.6667, 0.3636], ["Ga", 0.8333, 0.1667, 0.3636], ["N", 0.1667, 0.6667, 0.3504], ["N", 0.3333, 1.0, 0.3504], ["N", 0.1667, 0.1667, 0.3504], ["N", 0.3333, 0.5, 0.3504], ["N", 0.5, 0.8333, 0.3504], ["N", 0.5, 0.3333, 0.3504], ["N", 0.6667, 0.6667, 0.3504], ["N", 0.8333, 1.0, 0.3504], ["N", 0.6667, 0.1667, 0.3504], ["N", 0.8333, 0.5, 0.3504], ["N", 0.0, 0.8333, 0.3504], ["N", 1.0, 0.3333, 0.3504], ["H", 0.3333, 1.0, 0.3294], ["H", 0.1667, 0.1667, 0.3294], ["H", 0.3333, 0.5, 0.3294], ["H", 0.5, 0.8333, 0.3294], ["H", 0.6667, 0.6667, 0.3294], ["H", 0.6667, 0.1667, 0.3294], ["H", 0.8333, 0.5, 0.3294], ["H", 0.0, 0.8333, 0.3294], ["H", 1.0, 0.3333, 0.3294], ["Ga", 0.9968, 0.4971, 0.9983], ["Ga", 0.1566, 0.8474, 0.9966], ["Ga", 0.998, 0.982, 0.996], ["Ga", 0.1646, 0.331, 0.9997], ["Ga", 0.3359, 0.6685, 0.0048], ["Ga", 0.3322, 0.1645, 0.0054], ["Ga", 0.4986, 0.4993, 0.9975], ["Ga", 0.6947, 0.8359, 0.9983], ["Ga", 0.5003, 0.9979, 0.9992], ["Ga", 0.6617, 0.3249, 0.0006], ["Ga", 0.8331, 0.6583, 0.0027], ["Ga", 0.8294, 0.1637, 0.0005], ["N", 0.1661, 0.6726, 0.0093], ["N", 0.3322, 0.9963, 0.0133], ["N", 0.1629, 0.1633, 0.012], ["N", 0.33, 0.4985, 0.0131], ["N", 0.5106, 0.8319, 0.0108], ["N", 0.4984, 0.3321, 0.014], ["N", 0.6652, 0.6604, 0.0132], ["N", 0.8421, 0.0077, 0.0139], ["N", 0.6643, 0.1614, 0.0144], ["N", 0.832, 0.4903, 0.0142], ["N", 0.9926, 0.8246, 0.0161], ["N", 0.0002, 0.334, 0.0125], ["Ga", 0.1642, 0.6679, 0.0524], ["Ga", 0.333, 0.9981, 0.0535], ["Ga", 0.1636, 0.1652, 0.053], ["Ga", 0.3333, 0.4984, 0.0535], ["Ga", 0.5042, 0.8352, 0.0527], ["Ga", 0.5012, 0.3345, 0.0538], ["Ga", 0.6665, 0.6662, 0.0531], ["Ga", 0.835, 0.0013, 0.0531], ["Ga", 0.6669, 0.1664, 0.0536], ["Ga", 0.8332, 0.4988, 0.0536], ["Ga", 0.9991, 0.8332, 0.0543], ["Ga", 0.9994, 0.3332, 0.0528], ["N", 0.0, 0.5, 0.0666], ["N", 0.1667, 0.8333, 0.0666], ["N", 0.0, 0.0, 0.0666], ["N", 0.1667, 0.3333, 0.0666], ["N", 0.3333, 0.6667, 0.0666], ["N", 0.3333, 0.1667, 0.0666], ["N", 0.5, 0.5, 0.0666], ["N", 0.6667, 0.8333, 0.0666], ["N", 0.5, 0.0, 0.0666], ["N", 0.6667, 0.3333, 0.0666], ["N", 0.8333, 0.6667, 0.0666], ["N", 0.8333, 0.1667, 0.0666], ["Ga", 0.0, 0.5, 0.1069], ["Ga", 0.1667, 0.8333, 0.1069], ["Ga", 0.0, 0.0, 0.1069], ["Ga", 0.1667, 0.3333, 0.1069], ["Ga", 0.3333, 0.6667, 0.1069], ["Ga", 0.3333, 0.1667, 0.1069], ["Ga", 0.5, 0.5, 0.1069], ["Ga", 0.6667, 0.8333, 0.1069], ["Ga", 0.5, 0.0, 0.1069], ["Ga", 0.6667, 0.3333, 0.1069], ["Ga", 0.8333, 0.6667, 0.1069], ["Ga", 0.8333, 0.1667, 0.1069], ["N", 0.1667, 0.6667, 0.1201], ["N", 0.3333, 1.0, 0.1201], ["N", 0.1667, 0.1667, 0.1201], ["N", 0.3333, 0.5, 0.1201], ["N", 0.5, 0.8333, 0.1201], ["N", 0.5, 0.3333, 0.1201], ["N", 0.6667, 0.6667, 0.1201], ["N", 0.8333, 1.0, 0.1201], ["N", 0.6667, 0.1667, 0.1201], ["N", 0.8333, 0.5, 0.1201], ["N", 0.0, 0.8333, 0.1201], ["N", 1.0, 0.3333, 0.1201], ["Ga", 0.1667, 0.6667, 0.1603], ["Ga", 0.3333, 1.0, 0.1603], ["Ga", 0.1667, 0.1667, 0.1603], ["Ga", 0.3333, 0.5, 0.1603], ["Ga", 0.5, 0.8333, 0.1603], ["Ga", 0.5, 0.3333, 0.1603], ["Ga", 0.6667, 0.6667, 0.1603], ["Ga", 0.8333, 1.0, 0.1603], ["Ga", 0.6667, 0.1667, 0.1603], ["Ga", 0.8333, 0.5, 0.1603], ["Ga", 0.0, 0.8333, 0.1603], ["Ga", 1.0, 0.3333, 0.1603], ["N", 0.0, 0.5, 0.1735], ["N", 0.1667, 0.8333, 0.1735], ["N", 0.0, 0.0, 0.1735], ["N", 0.1667, 0.3333, 0.1735], ["N", 0.3333, 0.6667, 0.1735], ["N", 0.3333, 0.1667, 0.1735], ["N", 0.5, 0.5, 0.1735], ["N", 0.6667, 0.8333, 0.1735], ["N", 0.5, 0.0, 0.1735], ["N", 0.6667, 0.3333, 0.1735], ["N", 0.8333, 0.6667, 0.1735], ["N", 0.8333, 0.1667, 0.1735], ["Ga", 0.0, 0.5, 0.2138], ["Ga", 0.1667, 0.8333, 0.2138], ["Ga", 0.0, 0.0, 0.2138], ["Ga", 0.1667, 0.3333, 0.2138], ["Ga", 0.3333, 0.6667, 0.2138], ["Ga", 0.3333, 0.1667, 0.2138], ["Ga", 0.5, 0.5, 0.2138], ["Ga", 0.6667, 0.8333, 0.2138], ["Ga", 0.5, 0.0, 0.2138], ["Ga", 0.6667, 0.3333, 0.2138], ["Ga", 0.8333, 0.6667, 0.2138], ["Ga", 0.8333, 0.1667, 0.2138], ["N", 0.1667, 0.6667, 0.227], ["N", 0.3333, 1.0, 0.227], ["N", 0.1667, 0.1667, 0.227], ["N", 0.3333, 0.5, 0.227], ["N", 0.5, 0.8333, 0.227], ["N", 0.5, 0.3333, 0.227], ["N", 0.6667, 0.6667, 0.227], ["N", 0.8333, 1.0, 0.227], ["N", 0.6667, 0.1667, 0.227], ["N", 0.8333, 0.5, 0.227], ["N", 0.0, 0.8333, 0.227], ["N", 1.0, 0.3333, 0.227], ["H", 0.3333, 1.0, 0.2479], ["H", 0.1667, 0.1667, 0.2479], ["H", 0.3333, 0.5, 0.2479], ["H", 0.5, 0.8333, 0.2479], ["H", 0.6667, 0.6667, 0.2479], ["H", 0.6667, 0.1667, 0.2479], ["H", 0.8333, 0.5, 0.2479], ["H", 0.0, 0.8333, 0.2479], ["H", 1.0, 0.3333, 0.2479], ["Al", 0.5968, 0.3923, 0.8503], ["Al", 0.5105, 0.4536, 0.7903], ["Al", 0.9986, 0.4977, 0.6863], ["O", 0.5049, 0.0152, 0.9626], ["Al", 0.8408, 0.5087, 0.6329], ["N", 0.4808, 0.4817, 0.9605], ["O", 0.1326, 0.3049, 0.6172], ["O", 0.9706, 0.4613, 0.9589], ["Mg", 0.2398, 0.0561, 0.9359], ["O", 0.6626, 0.9712, 0.7032], ["Mg", 0.1303, 0.3541, 0.887], ["O", 0.1481, 0.0781, 0.9056], ["Al", 0.5467, 0.1909, 0.7548], ["O", 0.661, 0.8676, 0.7553], ["O", 0.0075, 0.8409, 0.6643], ["O", 0.1802, 0.6324, 0.6711], ["Mg", 0.1183, 0.6507, 0.7819], ["Al", 0.9923, 0.943, 0.8935], ["O", 0.5067, 0.7985, 0.8086], ["Al", 0.2508, 0.2322, 0.83], ["O", 0.8319, 0.8685, 0.9705], ["O", 0.7165, 0.486, 0.9223], ["N", 0.7829, 0.5562, 0.8504], ["O", 0.3116, 0.9227, 0.6722], ["O", 0.8707, 0.8308, 0.7081], ["Mg", 0.441, 0.5606, 0.8812], ["N", 0.8339, 0.1697, 0.6173], ["O", 0.7702, 0.8216, 0.8418], ["Mg", 0.2406, 0.7804, 0.6422], ["Al", 0.5547, 0.1054, 0.879], ["O", 0.3963, 0.6806, 0.8566], ["Mg", 0.3194, 0.8936, 0.7563], ["O", 0.6774, 0.3345, 0.6167], ["Al", 0.513, 0.842, 0.6253], ["Al", 0.6651, 0.338, 0.6819], ["O", 0.9688, 0.2754, 0.9126], ["O", 0.7948, 0.0402, 0.8018], ["Mg", 0.3561, 0.5688, 0.7401], ["Mg", 0.8212, 0.5794, 0.8023], ["O", 0.9617, 0.1327, 0.7144], ["Mg", 0.2915, 0.076, 0.69], ["Mg", 0.2112, 0.0711, 0.7483], ["O", 0.305, 0.6982, 0.7661], ["Al", 0.5514, 0.8858, 0.7308], ["O", 0.276, 0.8186, 0.8464], ["O", 0.6184, 0.3139, 0.7185], ["O", 0.5214, 0.0113, 0.7483], ["Mg", 0.7118, 0.5962, 0.8918], ["O", 0.839, 0.0028, 0.6633], ["N", 0.9994, 0.0007, 0.6167], ["O", 0.3741, 0.0655, 0.877], ["Mg", 0.5102, 0.971, 0.6811], ["N", 0.848, 0.6654, 0.6166], ["O", 0.1487, 0.8364, 0.6151], ["Mg", 0.8048, 0.4191, 0.7402], ["O", 0.1503, 0.331, 0.9608], ["Al", 0.6498, 0.1569, 0.948], ["O", 0.0347, 0.6688, 0.7058], ["O", 0.6677, 0.6092, 0.7949], ["Mg", 0.993, 0.0114, 0.6857], ["Al", 0.8719, 0.334, 0.7848], ["Al", 0.6743, 0.173, 0.6315], ["O", 0.2975, 0.4479, 0.9101], ["Mg", 0.7107, 0.838, 0.6873], ["N", 0.885, 0.3261, 0.8208], ["O", 0.5209, 0.5067, 0.6138], ["Al", 0.986, 0.3119, 0.9467], ["N", 0.8373, 0.5094, 0.6712], ["Al", 0.9303, 0.8121, 0.95], ["Al", 0.8418, 0.0105, 0.6283], ["O", 0.5384, 0.3611, 0.7625], ["O", 0.2382, 0.9403, 0.722], ["Mg", 0.3336, 0.2381, 0.8891], ["Al", 0.4658, 0.8603, 0.8408], ["Al", 0.2223, 0.634, 0.8503], ["O", 0.9136, 0.7952, 0.9153], ["Mg", 0.7, 0.8013, 0.8034], ["Mg", 0.8648, 0.9399, 0.7423], ["O", 0.6759, 0.8504, 0.6144], ["O", 0.6255, 0.7124, 0.8902], ["Al", 0.5236, 0.5272, 0.6819], ["Al", 0.9996, 0.8355, 0.6289], ["Mg", 0.8022, 0.1156, 0.8986], ["Al", 0.0686, 0.3868, 0.8282], ["O", 0.8204, 0.1763, 0.9617], ["O", 0.36, 0.5072, 0.6703], ["Al", 0.8824, 0.7506, 0.8447], ["Mg", 0.6129, 0.9816, 0.7832], ["O", 0.3177, 0.191, 0.6153], ["Al", 0.225, 0.7961, 0.7018], ["Al", 0.9116, 0.7098, 0.6892], ["Mg", 0.6736, 0.6694, 0.6294], ["Al", 0.016, 0.2966, 0.7313], ["O", 0.486, 0.8037, 0.6594], ["O", 0.8621, 0.9887, 0.8875], ["O", 0.0396, 0.8671, 0.8652], ["N", 0.2251, 0.0485, 0.8233], ["O", 0.9176, 0.3719, 0.7156], ["Al", 0.5574, 0.3875, 0.942], ["Mg", 0.7161, 0.1369, 0.8308], ["Al", 0.9949, 0.3331, 0.6313], ["O", 0.8758, 0.6452, 0.9659], ["Mg", 0.8223, 0.1573, 0.6877], ["O", 0.1965, 0.5681, 0.8134], ["Al", 0.975, 0.1354, 0.7902], ["O", 0.5389, 0.0111, 0.615], ["Mg", 0.4922, 0.3387, 0.6313], ["N", 0.4579, 0.3183, 0.8199], ["O", 0.3919, 0.513, 0.7812], ["Al", 0.3503, 0.656, 0.6801], ["N", 0.6179, 0.9832, 0.8637], ["N", 0.6626, 0.3226, 0.9621], ["N", 0.651, 0.1768, 0.6677], ["O", 0.9188, 0.5112, 0.7746], ["O", 0.1569, 0.8381, 0.7776], ["N", 0.0294, 0.021, 0.7723], ["O", 0.9734, 0.4741, 0.6162], ["O", 0.6447, 0.14, 0.9122], ["N", 0.4979, 0.5285, 0.718], ["Al", 0.7019, 0.8648, 0.8708], ["Al", 0.8229, 0.484, 0.9488], ["Al", 0.0866, 0.923, 0.7964], ["O", 0.347, 0.7266, 0.6127], ["O", 0.3815, 0.2567, 0.9319], ["O", 0.5307, 0.3731, 0.6696], ["O", 0.6537, 0.2641, 0.8596], ["Mg", 0.8719, 0.4297, 0.8553], ["N", 0.1115, 0.9349, 0.9667], ["Al", 0.408, 0.1284, 0.8082], ["O", 0.5161, 0.0485, 0.8142], ["O", 0.1107, 0.2565, 0.8142], ["Al", 0.2254, 0.9484, 0.8544], ["O", 0.9846, 0.346, 0.6661], ["O", 0.1862, 0.4159, 0.723], ["Al", 0.1614, 0.1643, 0.6316], ["O", 0.9536, 0.7713, 0.8121], ["O", 0.7147, 0.2543, 0.767], ["Al", 0.3183, 0.3884, 0.9409], ["O", 0.9727, 0.2693, 0.767], ["O", 0.3229, 0.2217, 0.7186], ["O", 0.3794, 0.1034, 0.7715], ["Mg", 0.2525, 0.3346, 0.6959], ["Al", 0.3623, 0.6423, 0.7945], ["O", 0.5163, 0.4205, 0.8792], ["N", 0.0798, 0.4708, 0.8624], ["O", 0.2309, 0.2854, 0.8624], ["N", 0.3797, 0.7656, 0.7116], ["O", 0.6687, 0.672, 0.6677], ["Al", 0.4884, 0.372, 0.7288], ["O", 0.1771, 0.1561, 0.6677]]}, "definitions": "The barrier for holes is the channel's valence edge less the insulator's, and that for electrons is the insulator's conduction edge less the channel's. By our own rule, the glass's valence edge passes over one filled level for every 20 anions, which in oxides usually puts it 0.2 to 0.7 eV under the highest, and with nitrogen can put it further. Its conduction edge passes over up to as many empty levels that are spread over fewer than ten atoms.", "run_times": ["r²SCAN and HSE06 on the channel's crystal (4 atoms): 11 s on 16 vCPUs (Intel Xeon).", "melt, quench and vibrations of the glass with PET-MAD, 6 runs (131 atoms): 2,327 to 3,266 s each on 4 vCPUs (AMD EPYC).", "r²SCAN relaxation of the glass in the DFT code, 6 runs (131 atoms): 96 to 586 s each on 16 vCPUs (AMD EPYC, Intel Xeon).", "levels of the glass in the DFT code, once with HSE06 and twice with dielectric-dependent PBE0, 6 runs (131 atoms): 287 to 531 s each on 16 vCPUs (AMD EPYC, Intel Xeon).", "melt and quench of the insulator on the channel with PET-MAD, 10 runs (318 atoms): 1,454 to 3,241 s each on 16 vCPUs (AMD EPYC, Intel Xeon).", "r²SCAN relaxation of the stack in the DFT code, 10 runs (408 atoms): 329 to 1,126 s each on 16 vCPUs (AMD EPYC, Intel Xeon)."]}